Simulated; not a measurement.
{"formula": "GaAl2VO6", "space_group": "R3", "property": "spontaneous polarisation and its reversal", "method": {"name": "r²SCAN+U (U = 1 eV on V), by the Berry phase along a path from a relaxed non-polar structure, at 0 K", "program": "The DFT code, with our own scripts for that structure, the path, the branch and the barrier", "known_error": "In our tests on 22 ferroelectric phases, the polarisation at 0 K was typically 28% from the one measured at finite temperature and usually too high, by half or more in all five with barriers under 5 meV per atom. At worst it was 6.6 times the measured one in SrBi₂Ta₂O₉ and 3.5 times in Sn₂P₂S₆, or 1.9 and 2.3 times other published values, which we took up only after seeing those misses. No measurement tests the barrier or the field."}, "notes": ["The polarisation is the change from the reference, a non-polar structure halfway to the reversed crystal, on the one branch that the Berry phase follows over 10 points of a path from there to the crystal, which are interpolated and not relaxed. It is the charge that this route carries, and one that moves other atoms, or turns whole molecules, can give another size or the opposite sign.", "The shifts of the crystal's sites run from the reference to the crystal, and are measured from the mean of the O atoms.", "References were sought only in the cell of the crystal's magnetic order. An antipolar order that needs a larger cell wasn't tried, and could lie far lower, even below the crystal.", "The remaining notes are on the crystal's structure and ground state.", "In our tests on oxides, the gap in r²SCAN with a U missed measured ones by 0.5 eV on average, and was about as often too wide as too narrow.", "r²SCAN+U can choose the wrong magnetic order, or give one to a crystal that really has none."], "caution": "Some of these results are doubtful; see the notes after them.", "values": {"spontaneous_polarisation_μC_per_cm2": 124, "switching_barrier_upper_bound_meV_per_atom": 262, "polar_well_depth_upper_bound_meV_per_atom": null, "ideal_switching_field_upper_bound_MV_per_cm": null, "its_components_along_the_axes_μC_per_cm2": {"c": -124}, "quanta_between_branches_μC_per_cm2": {"c": 230}, "shifts_along_the_polarisation_Å": {"Ga": 0.34, "Al1": 0.12, "Al2": 1.67, "V": 0.31, "O1": -0.14, "O2": 0.14}, "reference_band_gap_eV": 1.83, "reference_energy_above_the_crystal_meV_per_atom": null, "reference_structure": {"space_group": "R-3", "cell": {"a": 4.941, "c": 13.949}, "sites": [["Ga", "3a", 0, 0, 0], ["Al", "6c", 0, 0, 0.1898], ["V", "3b", 0, 0, 0.5], ["O", "18f", 0.0056, 0.3071, 0.9064]]}}, "structure": {"cell": {"a": 4.907, "c": 13.226}, "sites": [["Ga", "3a", 0, 0, 0], ["Al", "3a", 0, 0, 0.2067], ["Al", "3a", 0, 0, 0.71], ["V", "3a", 0, 0, 0.5021], ["O", "9b", 0.0366, 0.6849, 0.2761], ["O", "9b", 0.0447, 0.353, 0.7755]], "relaxed_in": "r²SCAN+U (U = 1 eV on V)", "starting_structure": "a calculated one from the Alexandria database"}, "ground_state": {"method": "r²SCAN+U", "program": "dft", "energy_above_hull_meV_per_atom": 38, "magnetic_order": "antiferromagnetic"}, "notes_on_the_results": {"notes": ["Relaxed with its symmetry held, the reference came out 64.2 meV per atom above the crystal. It is given with its own axes, origin and order of sites.", "The path has a hump, 44% of the way from the crystal to the reference. It may be far smaller or absent on a better path, and another route could be easier. Without the hump, the barrier would be the reference's own height.", "The ideal field, which is too unsure to be given as a value, came out as at most 114 MV/cm, from the path's steepest slope of the energy against the polarisation, with the whole crystal turning over at once. Real crystals switch at far lower fields, by moving the walls between domains, if they don't break down first.", "The path has a gap at every point that was calculated.", "With a U this crystal's electrons have several states, which weren't searched again in the reference. That could therefore lie lower, so its energy, the well's depth and the field aren't given as values. Where a reference slides back into the crystal, it is relaxed again from a symmetric filling of the orbitals, which can leave it tens of meV per atom too high."]}, "run_times": {"this_property": ["r²SCAN+U relaxation (20 atoms, 60 k-points, spin-polarised, 9 steps): 28 s on 16 vCPUs (AMD EPYC).", "r²SCAN+U single point (20 atoms, 200 k-points, spin-polarised): 23 s on 16 vCPUs (AMD EPYC).", "r²SCAN+U single point with band energies, 2 runs (20 atoms, 200 k-points, spin-polarised): 35 s (bands at 105 k-points) and 76 s (bands at 197 k-points) on 16 vCPUs (AMD EPYC).", "r²SCAN+U single point with Berry-phase polarisation, 12 runs (20 atoms, 144 k-points, spin-polarised): 22 to 41 s each on 16 vCPUs, summing to 5.1 min.", "Together these used 2.1 vCPU-hours."]}}